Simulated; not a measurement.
{"material": "W on InAs(110)", "family": "semiconductors under one contact", "design": {"semiconductor": "InAs", "face": "(110)", "contact": "W"}, "name": "W on InAs(110)", "semiconductor": "InAs", "semiconductor_face": "(110)", "contact": "W", "contact_structure": "bcc", "contact_space_group": "Im-3m", "spin": "none, so any magnetic order is left out", "terminating_element": null, "segregated_element": null, "method": "Periodic cells of alternating semiconductor and contact, each with two interfaces and its own orientation of the contact, which takes the strain. The learned potential PET-MAD chose each cell's endings and arrangement. Our DFT code then relaxed all but the semiconductor's middle in r²SCAN (PAW, 480 eV). A barrier joins r²SCAN's Fermi level to the bulk's HSE06 band edges through the electrostatic potential in that middle, with spin–orbit coupling in the valence edge. It and the interface energy are means of the cell's two interfaces. The interface energy is against the bulk semiconductor and the strained contact, whose strain energy is the learned potential's, at the chemical potentials given, which are in the middle of any range that is left free, and against the pure element for any added atoms. That with no reservoir has each cell at the potentials that favour it least, of those that the two crystals allow. A relaxation has settled once its forces are under 0.12 eV/Å and the next step promises under 0.03 eV, or once they are under 0.35 eV/Å and two steps have gained under 0.03 eV.", "check_against_measurements": {"summary": "The calculated electron barriers were compared with 84 published values, for cleanly laid metals and a few silicides on 16 semiconductors, and their difference between two semiconductors under one contact was 0.42 eV off (root mean square), or 0.38 eV without two partly finished cases. Diamond, SiC, GaN and ZnO were then set aside, as their barriers had been 0.6 to 1.2 eV off in separate checks of changing the contact, and on the other eleven it was 0.30 eV off, against 0.58 eV for predicting none, with barriers that were 0.16 eV too low on average, and nearly 0.4 eV on ZnS, ZnTe and CdTe. The difference between two contacts on one III–V crystal was worse than predicting none, and so was that between two nitrides or other such compounds on Si or Ge. On Ge, counting a later comparison, six of the seven contacts that were calculated under 0.35 eV measure 0.49 to 0.60. The ordered alloys, InAs, GaSb, AlSb, AlP, BP, BAs, BeTe, CdSe, the polar faces of CdS, compound contacts on any of these but Si and Ge, hole barriers, interface energies and the effect of changing the face are unchecked.", "properties": {"electron barrier": {"bar": "missed, with an error in a change of 0.42 eV, against a bar of 0.40 and 1.50 for predicting no change, once two partly finished cases are counted", "least_change_taken_as_resolved": "0.45 eV"}}, "failed": {"a barrier's change between two contacts on one III–V crystal": "an error in a change of 0.22 eV, against a bar of 0.40 and 0.17 for predicting no change", "a barrier's change between two nitrides or other such compounds on Si or Ge": "an error in a change of 0.36 eV, against a bar of 0.40 and 0.26 for predicting no change"}}, "notes": ["with one cell, the barrier is that of the arrangement found, and another search could give a different one", "arsenic's chemical potential is against its layers as r²SCAN relaxed them, which lie much further apart than in grey arsenic", "every interface is clean and at 0 K; the search lets the outer 3 to 4 Å of each crystal mix, which for a reactive metal can take up most or all of the contact, as that may be only 11 Å thick", "the search is short and can miss the lowest arrangement, and the barriers have no image lowering or band bending", "the k-mesh is shifted to leave out the zone's centre, so states at a band's very edge aren't sampled; a negative barrier means that the Fermi level lies in the band, and its size is rough", "VASP supplied the band edges' small steps from the k-mesh to the true extrema, and the spin–orbit shift"], "caution": "Some of these results are doubtful; see the notes after them.", "electron_barrier_eV": -0.3, "hole_barrier_eV": 0.55, "hse06_band_gap_eV": 0.25, "interface_energy_J_per_m2": 1.91, "interface_energy_with_no_reservoir_J_per_m2": 1.99, "values_are": "means over the cells", "cells_without_a_result": 0, "barrier_standard_error_eV": 0.33, "barrier_standard_error_is": "from the difference between a cell's two interfaces", "chemical_potentials_against_the_elements_eV": {"In": -0.39, "As": -0.39, "W": 0.0}, "cells": [{"contact_face": "(100)", "contact_strains_percent": [2.2, -3.6], "area_angstrom2": 79.1, "formula": "As37In35W64", "electron_barrier_eV": -0.3, "hole_barrier_eV": 0.55, "interface_energy_J_per_m2": 1.91, "rough_electron_barriers_at_the_semiconductors_upper_and_lower_faces_from_the_field_in_its_middle_eV": [-0.64, 0.03], "k_mesh": [4, 2, 1], "largest_force_eV_per_angstrom": 0.137, "relaxation_settled": true, "thickest_mixed_layer_angstrom": 0.0, "contact_atoms": 64, "contact_atoms_over_3.6_angstrom_from_the_semiconductors": 38, "structure_from_the_learned_potential": {"lattice_angstrom": [[0.0, 6.108, 0.0], [-12.957, 0.0, 0.0], [4.842, -2.199, 37.731]], "species": ["W", "W", "W", "W", "W", "W", "W", "W", "W", "W", "W", "W", "W", "W", "W", "W", "W", "W", "W", "W", "W", "W", "W", "W", "As", "As", "As", "As", "In", "In", "In", "In", "As", "As", "As", "In", "In", "In", "In", "In", "In", "As", "As", "As", "In", "As", "In", "As", "In", "As", "In", "As", "In", "As", "In", "As", "In", "As", "In", "As", "In", "As", "In", "As", "In", "As", "In", "As", "In", "As", "In", "As", "In", "As", "In", "As", "In", "As", "In", "As", "As", "As", "As", "In", "In", "In", "In", "In", "In", "As", "As", "In", "As", "As", "As", "As", "W", "W", "W", "W", "W", "W", "W", "W", "W", "W", "W", "W", "W", "W", "W", "W", "W", "W", "W", "W", "W", "W", "W", "W", "W", "W", "W", "W", "W", "W", "W", "W", "W", "W", "W", "W", "W", "W", "W", "W"], "cartesian_positions_angstrom": [[-10.244, 3.493, -17.399], [-7.0, 3.493, -17.391], [-6.999, 0.44, -17.387], [-3.758, 3.492, -17.392], [-0.522, 3.492, -17.399], [-10.244, 0.44, -17.395], [-0.522, 0.439, -17.396], [-3.758, 0.439, -17.388], [-8.62, 1.965, -15.811], [-5.371, 5.024, -15.79], [-11.866, 5.023, -15.799], [-2.138, 1.964, -15.791], [-2.139, 5.021, -15.775], [-8.62, 5.022, -15.763], [-5.399, 1.965, -15.769], [-11.838, 1.966, -15.777], [-7.005, 3.495, -14.257], [-10.24, 3.496, -14.258], [-3.769, 3.482, -14.255], [-0.51, 3.484, -14.258], [-7.013, 0.443, -14.213], [-0.509, 0.469, -14.23], [-3.77, 0.469, -14.227], [-10.232, 0.444, -14.221], [-5.375, 5.004, -12.919], [-11.862, 5.007, -12.916], [-8.624, 2.014, -12.931], [-2.139, 5.007, -12.92], [-8.62, 5.096, -12.181], [-2.136, 1.901, -12.129], [-5.368, 1.913, -12.12], [-11.865, 1.915, -12.12], [-4.317, 4.811, -9.861], [-12.946, 4.814, -9.859], [-8.631, 4.319, -9.674], [-6.242, 3.027, -9.605], [-11.022, 3.028, -9.6], [-2.153, 3.274, -9.584], [-8.633, 6.063, -7.617], [-4.284, 6.092, -7.572], [-0.03, 6.092, -7.571], [-2.155, 1.564, -7.561], [-6.469, 1.472, -7.523], [-10.797, 1.47, -7.519], [-10.797, 3.054, -5.399], [0.0, 4.581, -5.399], [-6.478, 3.054, -5.399], [-8.638, 4.581, -5.399], [-2.16, 3.054, -5.399], [-4.319, 4.581, -5.399], [-8.638, 0.0, -3.239], [-10.797, 1.527, -3.239], [-4.319, 0.0, -3.239], [-6.478, 1.527, -3.239], [0.0, 0.0, -3.239], [-2.16, 1.527, -3.239], [-6.478, 3.054, -1.08], [-8.638, 4.581, -1.08], [-2.16, 3.054, -1.08], [-4.319, 4.581, -1.08], [-10.797, 3.054, -1.08], [0.0, 4.581, -1.08], [-4.319, 0.0, 1.08], [-6.478, 1.527, 1.08], [0.0, 0.0, 1.08], [-2.16, 1.527, 1.08], [-8.638, 0.0, 1.08], [-10.797, 1.527, 1.08], [-2.16, 3.054, 3.239], [-4.319, 4.581, 3.239], [-10.797, 3.054, 3.239], [0.0, 4.581, 3.239], [-6.478, 3.054, 3.239], [-8.638, 4.581, 3.239], [0.0, 0.0, 5.399], [-2.16, 1.527, 5.399], [-8.638, 0.0, 5.399], [-10.797, 1.527, 5.399], [-4.319, 0.0, 5.399], [-6.478, 1.527, 5.399], [-8.64, 4.469, 7.427], [-4.296, 4.547, 7.55], [-0.031, 4.551, 7.553], [-10.833, 3.019, 7.583], [-6.452, 3.016, 7.583], [-2.165, 2.906, 7.694], [-8.631, 0.089, 9.305], [-4.516, 0.168, 9.506], [-12.75, 0.173, 9.509], [-6.661, 1.594, 9.97], [-10.601, 1.594, 9.97], [-2.159, 1.544, 10.308], [-2.157, 4.323, 11.132], [-8.635, 4.232, 11.198], [-5.338, 4.281, 11.214], [-11.932, 4.284, 11.215], [-10.292, 2.716, 12.354], [-6.98, 2.715, 12.356], [-10.283, 5.934, 12.364], [-6.987, 5.932, 12.364], [-3.712, 5.944, 12.414], [-0.602, 5.946, 12.416], [-0.555, 2.792, 12.496], [-3.758, 2.791, 12.497], [-8.636, 4.358, 13.905], [-8.635, 1.291, 13.935], [-11.859, 4.357, 13.954], [-5.411, 4.356, 13.953], [-11.884, 1.281, 13.977], [-5.386, 1.28, 13.976], [-2.155, 4.344, 13.984], [-2.156, 1.281, 14.048], [-10.251, 2.819, 15.553], [-7.024, 2.819, 15.551], [-10.252, 5.87, 15.557], [-7.023, 5.87, 15.557], [-3.784, 5.868, 15.592], [-0.532, 5.869, 15.596], [-0.531, 2.819, 15.6], [-3.785, 2.819, 15.6], [-5.405, 4.344, 17.149], [-2.158, 4.344, 17.165], [-11.868, 4.345, 17.152], [-8.637, 4.345, 17.134], [-5.404, 1.291, 17.153], [-2.158, 1.292, 17.177], [-11.869, 1.291, 17.156], [-8.637, 1.29, 17.137], [-7.021, 2.82, 18.752], [-3.781, 2.82, 18.772], [-0.535, 2.82, 18.769], [-10.253, 2.82, 18.758], [-7.022, 5.872, 18.756], [-3.781, 5.871, 18.761], [-0.533, 5.871, 18.772], [-10.253, 5.872, 18.754]]}, "structure_relaxed_in_r2scan": {"lattice_angstrom": [[0.0, 6.108, 0.0], [-12.957, 0.0, 0.0], [4.843, -2.18, 37.634]], "species": ["W", "W", "W", "W", "W", "W", "W", "W", "W", "W", "W", "W", "W", "W", "W", "W", "W", "W", "W", "W", "W", "W", "W", "W", "As", "As", "As", "As", "In", "In", "In", "In", "As", "As", "As", "In", "In", "In", "In", "In", "In", "As", "As", "As", "In", "As", "In", "As", "In", "As", "In", "As", "In", "As", "In", "As", "In", "As", "In", "As", "In", "As", "In", "As", "In", "As", "In", "As", "In", "As", "In", "As", "In", "As", "In", "As", "In", "As", "In", "As", "As", "As", "As", "In", "In", "In", "In", "In", "In", "As", "As", "In", "As", "As", "As", "As", "W", "W", "W", "W", "W", "W", "W", "W", "W", "W", "W", "W", "W", "W", "W", "W", "W", "W", "W", "W", "W", "W", "W", "W", "W", "W", "W", "W", "W", "W", "W", "W", "W", "W", "W", "W", "W", "W", "W", "W"], "cartesian_positions_angstrom": [[-10.24, 3.458, -17.298], [-7.003, 3.46, -17.291], [-7.003, 0.408, -17.291], [-3.761, 3.461, -17.302], [-0.521, 3.461, -17.304], [-10.242, 0.406, -17.297], [-0.521, 0.406, -17.304], [-3.76, 0.407, -17.3], [-8.621, 1.93, -15.669], [-5.378, 4.985, -15.682], [-11.861, 4.986, -15.689], [-2.142, 1.938, -15.687], [-2.143, 4.991, -15.666], [-8.62, 4.982, -15.653], [-5.399, 1.932, -15.677], [-11.841, 1.933, -15.684], [-6.99, 3.437, -14.168], [-10.255, 3.436, -14.174], [-3.765, 3.459, -14.188], [-0.517, 3.462, -14.19], [-6.993, 0.414, -14.146], [-0.513, 0.421, -14.166], [-3.772, 0.42, -14.161], [-10.25, 0.413, -14.15], [-5.401, 4.962, -12.761], [-11.837, 4.963, -12.763], [-8.624, 1.954, -12.709], [-2.142, 4.988, -12.747], [-8.625, 5.052, -12.223], [-2.141, 1.89, -12.15], [-5.284, 1.836, -12.06], [-11.96, 1.834, -12.061], [-4.311, 4.864, -9.872], [-12.948, 4.866, -9.87], [-8.628, 4.299, -9.725], [-6.213, 3.039, -9.637], [-11.044, 3.041, -9.637], [-2.149, 3.276, -9.66], [-8.634, 6.052, -7.661], [-4.292, 6.126, -7.564], [-0.02, 6.128, -7.564], [-2.156, 1.592, -7.57], [-6.478, 1.491, -7.525], [-10.79, 1.492, -7.526], [-10.797, 3.054, -5.399], [0.0, 4.581, -5.399], [-6.478, 3.054, -5.399], [-8.638, 4.581, -5.399], [-2.16, 3.054, -5.399], [-4.319, 4.581, -5.399], [-8.638, 0.0, -3.239], [-10.797, 1.527, -3.239], [-4.319, 0.0, -3.239], [-6.478, 1.527, -3.239], [0.0, 0.0, -3.239], [-2.16, 1.527, -3.239], [-6.478, 3.054, -1.08], [-8.638, 4.581, -1.08], [-2.16, 3.054, -1.08], [-4.319, 4.581, -1.08], [-10.797, 3.054, -1.08], [0.0, 4.581, -1.08], [-4.319, 0.0, 1.08], [-6.478, 1.527, 1.08], [0.0, 0.0, 1.08], [-2.16, 1.527, 1.08], [-8.638, 0.0, 1.08], [-10.797, 1.527, 1.08], [-2.16, 3.054, 3.239], [-4.319, 4.581, 3.239], [-10.797, 3.054, 3.239], [0.0, 4.581, 3.239], [-6.478, 3.054, 3.239], [-8.638, 4.581, 3.239], [0.0, 0.0, 5.399], [-2.16, 1.527, 5.399], [-8.638, 0.0, 5.399], [-10.797, 1.527, 5.399], [-4.319, 0.0, 5.399], [-6.478, 1.527, 5.399], [-8.637, 4.457, 7.411], [-4.291, 4.561, 7.554], [-0.025, 4.56, 7.554], [-10.829, 3.011, 7.605], [-6.443, 3.012, 7.605], [-2.158, 2.879, 7.778], [-8.636, 0.057, 9.313], [-4.519, 0.171, 9.547], [-12.758, 0.171, 9.545], [-6.678, 1.598, 9.967], [-10.597, 1.596, 9.968], [-2.159, 1.477, 10.403], [-2.158, 4.328, 11.083], [-8.634, 4.228, 11.234], [-5.328, 4.262, 11.211], [-11.945, 4.263, 11.213], [-10.308, 2.682, 12.382], [-6.962, 2.684, 12.382], [-10.285, 5.934, 12.379], [-6.986, 5.934, 12.381], [-3.71, 5.96, 12.442], [-0.605, 5.959, 12.443], [-0.567, 2.75, 12.521], [-3.751, 2.748, 12.522], [-8.636, 4.338, 13.904], [-8.636, 1.275, 13.963], [-11.87, 4.341, 13.941], [-5.402, 4.341, 13.942], [-11.876, 1.272, 14.004], [-5.398, 1.272, 14.006], [-2.156, 4.346, 13.966], [-2.157, 1.288, 14.076], [-10.252, 2.808, 15.57], [-7.02, 2.807, 15.568], [-10.251, 5.86, 15.57], [-7.021, 5.859, 15.573], [-3.783, 5.864, 15.606], [-0.531, 5.864, 15.605], [-0.53, 2.814, 15.619], [-3.785, 2.814, 15.619], [-5.407, 4.334, 17.145], [-2.158, 4.339, 17.161], [-11.864, 4.336, 17.144], [-8.636, 4.333, 17.13], [-5.404, 1.281, 17.168], [-2.157, 1.285, 17.191], [-11.868, 1.281, 17.166], [-8.636, 1.278, 17.153], [-7.018, 2.81, 18.768], [-3.78, 2.809, 18.788], [-0.536, 2.81, 18.787], [-10.254, 2.811, 18.774], [-7.02, 5.863, 18.768], [-3.782, 5.861, 18.784], [-0.534, 5.862, 18.778], [-10.251, 5.864, 18.765]]}}], "notes_on_the_results": {"notes": ["at electron barriers under 0.11 eV the Fermi level is inside r²SCAN's own conduction band, whose electrons may hold the barrier up", "the search could add or remove atoms at the chemical potentials given, as if from a reservoir, and the interface energy includes what that gained; had the two crystals been their only source, with pure elements left over, the same cells would give 1.99 J/m², or less if those elements reacted in turn"]}, "run_times": ["structure search with the learned potential PET-MAD, 3 runs (101 to 154 atoms): 542 to 748 s each on 16 vCPUs (AMD EPYC).", "r²SCAN relaxation in our DFT code (136 atoms): 674 s on 16 vCPUs (AMD EPYC).", "r²SCAN single point in our DFT code (136 atoms): 1,715 s on 16 vCPUs (Intel Xeon)."]}